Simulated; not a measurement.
{"formula": "BaZnIn", "space_group": "P6_3/mmc", "property": "optical response and colour of a metal", "method": {"name": "r²SCAN", "program": "dft", "known_error": "In our tests on 21 metals, its reflectance near 633 nm missed the measured one by 4 percentage points in the median, but by 19 to 28 in copper, TiN and AuAl₂, and in an earlier test by 38 in VN."}, "notes": ["The spectrum is that of independent particles, without local fields or spin–orbit coupling. The free electrons' damping isn't calculated, but taken as 0.1 eV. The transitions between bands are smeared by 0.1 eV, and their lifetimes, which would smooth peaks and dips, are left out.", "A reflectance is a flat surface's at normal incidence, and the colour is that of its mirror reflection in daylight. They and ε are means over polarisations. The film is free-standing and has that mean ε, and the sunlight is AM1.5G. The sphere is far smaller than the wavelength, and a value for a range is a mean over photon energy. The dip is the lowest clear local minimum from 390 to 750 nm, and its place is only rough.", "The lowest plasmon is taken as the first energy at which ε₁ rises through zero with an ε₂ under 2, or under 5 if that zero is sharp. The strongest peak of energy loss can lie far higher. Over 8 eV ε₁ often grazes zero, so the plasmon can be many eV wide, and another zero could have counted. Its energy hasn't been tested against measurement."], "values": {"unscreened_plasma_energy_of_free_electrons_eV": 2.55, "least_unscreened_plasma_energy_over_polarisations_eV": 2.35, "polarisation_of_plasmon_and_onset": "along c", "lowest_plasmon_eV": 9.57, "interband_onset_eV": null, "reflectance_percent": {"450 nm": 36, "550 nm": 43, "633 nm": 58, "650 nm": 60}, "permittivity_at_633_nm": {"ε1": -6.7, "ε2": 9.5}, "dip_in_reflectance": {"wavelength_nm": 460, "reflectance_percent": 36}, "interband_ε2": {"0.5 eV": 50, "0.75 eV": 55, "1 eV": 32, "1.25 eV": 27, "1.5 eV": 25, "2 eV": 8.8, "3 eV": 12, "5 eV": 3.9}, "plasmonic_quality_−ε1/ε2_at_633_nm": 0.7, "colour_CIELAB": {"L*": 73, "a*": 9, "b*": 8, "C*": 12}, "sunlight_absorbed_by_an_opaque_piece_percent": 43, "daylight_through_a_10_nm_film_percent": 45, "width_of_hyperbolic_range_eV": 0.0, "absorption_of_a_small_sphere_in_water_um2_per_um3": {"400 to 700 nm": 24, "700 to 1350 nm": 6.6}, "mean_interband_ε2_from_800_to_2500_nm": 39}, "structure": {"cell": {"a": 4.986, "c": 17.341}, "sites": [["Ba", "2a", 0, 0, 0], ["Ba", "2b", 0, 0, 0.25], ["Zn", "4f", "1/3", "2/3", 0.1251], ["In", "4f", "1/3", "2/3", 0.6332]], "relaxed_in": "r²SCAN", "starting_structure": "a calculated one from the Alexandria database"}, "ground_state": {"method": "r²SCAN", "program": "dft", "energy_above_hull_meV_per_atom": 60, "magnetic_order": "none"}, "notes_on_the_results": {"notes": ["The free electrons' plasma energy is 2.55 eV (2.4 across c and 2.9 along c). The plasmon is given for light polarised along c, where the crystal conducts best. That polarisation's ε₁ first rises through zero at 0.36 eV, but with an ε₂ of 53 that is too damped to count as a plasmon. The lowest zero that is sharp, or has little loss, is the plasmon at 9.57 eV.", "Up to 8 eV, the mean ε₂ of the transitions between bands has local peaks of 69 at 0.6 eV and 12 at 3.0 eV. For light polarised along c, the ε₂ of the transitions between bands is already over 1 at 0.3 eV, the lowest energy that is looked at, so no onset is given. A clear window, in which it stays under 1 just above the plasmon, is looked for only where the plasmon lies under 5 eV.", "At 633 nm, by axis, ε is −8.9 + 11i across c and −2.3 + 5.8i along c. Depending on the polarisation, it reflects 64% across c and 44% along c, a contrast of 21 points by the unrounded values.", "Between 0.5 and 5 eV, a small sphere of it in water absorbs with its most prominent peak at 2.32 eV, where its cross-section for each volume is 27 μm² per μm³ and ε is 0.55 + 5.6i for the polarisation that absorbs most. By 5 eV that cross-section has risen further, to 121. The sphere's plasmon needs ε₁ near −3.5 and a small ε₂.", "From 2.97 eV to 3.79 eV, ε₁ is negative for one polarisation and positive for another, and that is the widest of several such stretches. But to count as hyperbolic it has to be larger in size than ε₂ in both, and no such range is 0.05 eV wide. Within that stretch it comes nearest at 3.11 eV, where ε is −3.0 + 14i across c and 1.6 + 7.5i along c."]}, "run_times": {"this_property": ["r²SCAN single point with independent-particle optics (12 atoms, 243 k-points, 192 bands, k·p interpolation between the k-points): 3.8 min on 4 vCPUs (Intel Xeon)."]}}